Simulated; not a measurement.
{"material": "amorphous C₅₂H₄₈ at 1.693 g/cm³", "family": "covalent amorphous films", "design": {"base": "C", "second": "H", "second_percent": 48, "third": null, "third_percent": 0, "fourth": null, "fourth_percent": 0, "packing": 74}, "nominal_atomic_percent": {"C": 52.0, "H": 48.0}, "method": "Learned potentials (NEPs) cooled 6 melts of about 150 atoms (starting temperature 3900 to 4000 K) at 8.8 to 35 K/ps, at the design's density. Of several coolings of each, the amorphous one of lowest energy was annealed by the learned potential PET-MAD. The amorphous ones were 6 from NEP89. r²SCAN+rVV10 then relaxed each glass's atoms at 0 K. Springs hindered gas molecules from forming while it was hot, and where there is Si they also hinder any O from bonding to C or H. The density is an input. So fast a quench leaves far more dangling bonds than a real film has, and the composition may really crystallise or unmix. VASP then calculated the cells in r²SCAN+rVV10 at one k-point, without spin. A learned potential proposes how the ions follow a strain or a field, and directions in which it slides are pinned. That can leave one cell's modulus a fifth too high. The moduli are Voigt's averages, an upper bound. Neighbours are counted within 0.4 Å of the sum of their covalent radii but not across four-membered rings, and their means are over the atoms other than hydrogen. The mean bond length averages each kind of bond's median, and leaves out bonds to hydrogen. The formation energy is from the elements' crystals and molecules, with no correction. The electrons' responses are plain r²SCAN's. The spectrum is of independent electrons on a finer mesh, with the empty bands raised by HSE06's shift. The index is at 633 nm, from ε∞ in a finite field, with that spectrum's dispersion.", "check_against_measurements": {"summary": "Against measurements on deposited films, at their measured densities, this method's mean error, and its root-mean-square error in a change, were: Young's modulus 15% high and 31% (9 cases, and 4 with no value); index 31% high and 76% (10 cases, and 7 with no value); dielectric constant κ 4% low and 23% (13 cases, and 1 with no value). Over amorphous materials of all sorts, they were 1% high and 2% for 50 bond lengths, and 1% high and 13% for 53 coordination numbers. The index did no better than predicting no change. No formation energy or thermal conductivity was compared.", "properties": {"Young's modulus": {"bar": "missed, with an error in a change of 31%, against a bar of 22% and 143% for predicting no change", "least_change_taken_as_resolved": "37%"}, "dielectric constant κ": {"bar": "missed, with an error in a change of 23%, against a bar of 15% and 40% for predicting no change", "least_change_taken_as_resolved": "27%"}, "mean bond length": {"bar": "missed, with an error in a change of 2.7% among films, against a bar of 2% and 22% for predicting no change", "least_change_taken_as_resolved": "4%"}, "mean coordination number": {"bar": "missed, with an error in a change of 13% (15% among films), against a bar of 10% and 69% for predicting no change", "least_change_taken_as_resolved": "17%"}}, "failed": {"refractive index": "an error in a change of 76%, against a bar of 3.5% and 18% for predicting no change"}}, "caution": "Some of these results are doubtful; see the notes after them.", "density_g_per_cm3": {"mean": 1.693, "standard_error": 0.0, "cells": 6}, "youngs_modulus_gpa": {"mean": 96.185, "standard_error": 11.289, "cells": 5}, "mean_coordination": {"mean": 3.47, "standard_error": 0.018, "cells": 6}, "mean_bond_length_angstrom": {"mean": 1.49, "standard_error": 0.002, "cells": 6}, "formation_energy_ev_per_atom": {"mean": 0.097, "standard_error": 0.005, "cells": 6}, "pressure_gpa": {"mean": 5.448, "standard_error": 0.683, "cells": 6}, "neighbours": {"C": {"C": {"number": 2.547, "median_distance_angstrom": 1.49}, "H": {"number": 0.923, "median_distance_angstrom": 1.09}}, "H": {"C": {"number": 1.0, "median_distance_angstrom": 1.09}}}, "notes_on_the_results": {"remarks": ["Cell 1 gave no response to a field. Its ε∞ was very uneven or far too large, as a level in the gap can make it, and is left out.", "Cell 2 gave no response to a field. Its ε∞ was very uneven or far too large, as a level in the gap can make it, and is left out.", "Cell 3 gave no response to a field. Its gap in r²SCAN is under 0.25 eV, which is too narrow for a finite field.", "Cell 4 gave no response to a field. Its ε∞ was very uneven or far too large, as a level in the gap can make it, and is left out.", "Cell 5 gave no elastic constants. The learned potential, which proposes the ions' moves, kept sliding into other minima.", "The cells together hold free molecules, which a real film might lose: 1 C4H8.", "HSE06's highest filled and lowest empty levels at Γ, which may be a defect's, lie 1.41, 0.71, 0.19, 1.44 eV apart in the cells. It puts the six levels on each side of the gap 0.69 eV further apart, on average, than r²SCAN does."]}, "run_times": ["melt and quenches on learned NEPs in LAMMPS, and an anneal on PET-MAD-S 1.6, 6 runs (150 atoms): 6,909 to 7,986 s each on 4 vCPUs (AMD EPYC).", "r²SCAN+rVV10 relaxation in VASP, 6 runs (150 atoms): 545 to 1,759 s each on 16 vCPUs (AMD EPYC).", "r²SCAN response to a field in VASP, 3 runs (150 atoms): 1,050 to 2,189 s each on 16 vCPUs (AMD EPYC).", "r²SCAN+rVV10 force constants in VASP, 3 runs (150 atoms): 445 to 727 s each on 16 vCPUs (AMD EPYC).", "r²SCAN+rVV10 elastic constants in VASP, 5 runs (150 atoms): 814 to 1,321 s each on 16 vCPUs (AMD EPYC).", "HSE06 levels in VASP, 4 runs (150 atoms): 79 to 1,279 s each on 16 vCPUs (AMD EPYC).", "r²SCAN optical spectrum in VASP, 4 runs (150 atoms): 282 to 587 s each on 16 vCPUs (AMD EPYC, Intel Xeon).", "r²SCAN response to a field in VASP, with no result: 61 s on 16 vCPUs (AMD EPYC).", "r²SCAN+rVV10 elastic constants in VASP, with no result: 1,764 s on 16 vCPUs (AMD EPYC)."]}